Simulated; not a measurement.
{"formula": "RbGaH2AsO4F3", "space_group": "C2/c", "property": "elastic stiffness", "method": {"name": "r²SCAN, from the stresses under strains of about 1% with the atoms relaxed, at 0 K", "program": "dft", "known_error": "In our tests of r²SCAN on semiconductors and insulators without moments, the bulk modulus was typically 6% from the measured one (167 crystals), and the shear modulus 4%, mostly too high (57)."}, "notes": ["The constants are the independent ones, in Voigt's notation, with x along a and y in the plane of a and b.", "The first three moduli are a polycrystal's, as Hill's means of Reuss's and Voigt's bounds, and they give the sound speeds and the Debye temperature. The hydrostatic bulk modulus is a single crystal's, in the limit of zero pressure. The minimum conductivity is Cahill's estimate of what vibrations alone would carry in the same solid fully disordered, at high temperature, and isn't the crystal's.", "An elastically stable crystal can still have unstable vibrations.", "The remaining notes are on the crystal's structure and ground state.", "The gap in r²SCAN is typically 20 to 30% too narrow, by our tests."], "caution": "Some of these results are doubtful; see the notes after them.", "structure": {"cell": {"a": 11.887, "b": 8.628, "c": 7.281, "beta": 120.76}, "sites": [["Rb", "4c", 0.25, 0.25, 0], ["Ga", "4a", 0, 0, 0], ["H", "8f", 0.2014, 0.4123, 0.4188], ["As", "4e", 0, 0.3022, 0.25], ["O", "8f", 0.0645, 0.2001, 0.132], ["O", "8f", 0.1214, 0.4236, 0.4286], ["F", "4e", 0, 0.9173, 0.25], ["F", "8f", 0.1735, 0.0661, 0.6095]], "relaxed_in": "r²SCAN", "starting_structure": "a calculated one from the Materials Cloud three-dimensional crystals database, as copied in the data set Massive Atomic Diversity"}, "values": {"bulk_modulus_GPa": 29.9, "shear_modulus_GPa": 16.7, "young_modulus_GPa": 42.3, "poisson_ratio": 0.26, "elastically_stable": true, "elastic_constants_GPa": {"C11": 97.4, "C12": 16.6, "C13": 10.0, "C22": 43.3, "C23": 15.1, "C33": 58.7, "C44": 11.7, "C55": 24.0, "C66": 11.2, "C15": -4.5, "C25": 5.4, "C35": -14.0, "C46": 4.6}, "density_g_per_cm3": 3.66, "hydrostatic_bulk_modulus_GPa": 28.4, "bulk_modulus_bounds_GPa": [28.4, 31.4], "shear_modulus_bounds_GPa": [13.5, 19.9], "universal_anisotropy_index": 2.5, "bulk_over_shear_modulus": 1.79, "young_moduli_along_x_y_z_GPa": [89.2, 33.2, 42.6], "linear_compressibilities_along_x_y_z_per_TPa": [6.56, 15.2, 13.3], "longitudinal_sound_speed_km_per_s": 3.78, "transverse_sound_speed_km_per_s": 2.14, "mean_sound_speed_km_per_s": 2.38, "debye_temperature_K": 298, "minimum_lattice_thermal_conductivity_W_per_m_K": 0.8}, "ground_state": {"method": "r²SCAN", "program": "dft", "energy_above_hull_meV_per_atom": 0, "magnetic_order": "none"}, "notes_on_the_results": {"notes": ["The crystal is so anisotropic that its polycrystal's shear modulus, and what follows from that, is only a rough guide."]}, "run_times": {"this_property": ["r²SCAN relaxation in a fixed cell for the elastic constants, 9 runs (24 atoms, 60 k-points): from 18 s (6 steps) to 39 s (7 steps) on 16 vCPUs (AMD EPYC), summing to 3.7 min."]}}